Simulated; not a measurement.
{"fragment": "CH2CNHC", "formula": "C3H3N", "face": "Rh(111)", "about": "Part of a network of reactions for the thermal atomic layer deposition of Rh on itself. The slab was cut from the crystal at rev-vdW-DF2's lattice (a = 3.811 Å), and is 6.6 Å thick, with its lowest 50% of atoms held. In rev-vdW-DF2's tests of this slab with Cl, CO and an adatom, a finer k-mesh than the energies' moved an energy of adsorption by up to 0.01 eV (0.6%), a wider cell (where the site was the same) by 0.04 eV (2.1%), and more held layers by 0.06 eV (3.0%), where the percentages are of those energies' mean size. The clean slab has no moment in rev-vdW-DF2, but r²SCAN+rVV10 has a magnetic state that is 3 meV an atom lower, which isn't used.", "method": "Plane-wave PAW DFT. rev-vdW-DF2 made the structures and vibrations, from starts that learned potentials proposed, and r²SCAN+rVV10, optB88-vdW and RPBE are single points on those structures. optB88-vdW is close kin to rev-vdW-DF2, so their agreement shows little, and RPBE has no dispersion, so it binds large fragments too weakly. A star marks what is adsorbed. Each fragment is alone in its cell on a clean face, where a film that grows is crowded and rough. Energies are electronic, with no zero-point energy unless they say so. The slab is Rh64, with its lowest 32 atoms held, in a cell of 1.01 nm² by 25 Å, with a dipole correction. Its k-mesh is 2×2 shifted for structures and 3×3 shifted for energies, which are extrapolated from a Gaussian smearing of 0.2 eV. Each energy had a search for lower electronic states. rev-vdW-DF2's also tested for a magnet, and the other methods have spin only where it found one. Free molecules and solids were relaxed in rev-vdW-DF2 too, in cells and meshes of their own, and each method has one cutoff for them and the slab. Atoms count as bonded within 1.22 times the sum of their covalent radii plus 0.1 Å, and hollows of different stacking aren't told apart. Wavenumbers are with the slab held still, so by the reduced mass the stretch of a bond to one of its atoms is too low, by up to about half where that atom is much the lighter.", "search": "The learned potential PET-MAD relaxed 112 starts, which were made by docking it at random sites. It then tried 64 changes to the lowest. Another learned potential relaxed 144 more starts. DFT relaxed 5 of the proposed structures.", "known_errors": ["Against 9 binding energies of H, O and small molecules on Ru, Rh and Ir, derived from measurements, the mean absolute error was 0.33 eV (29% of the mean size) in rev-vdW-DF2, 0.49 (43%) in r²SCAN+rVV10, 0.33 (29%) in optB88-vdW and 0.29 (25%) in RPBE. In rev-vdW-DF2, all of them were too strong. RPBE's error is mostly that of NH₃ and two alkanes, which it binds too weakly or not at all. In rev-vdW-DF2, 7 differences between them of over 0.2 eV (0.61 on average) were 25% off, and 100% had the right sign. So rev-vdW-DF2 missed our pass mark (0.2 eV and 25%, with differences under 50% off and 85% right in sign). Trends between faces are barely tested. No measured case had a halogen, a precursor or a large ligand, or was on Mo or a compound.", "A random 75 early fragments were searched again, about three times as hard and from another seed. In rev-vdW-DF2 that found a state over 0.1 eV lower (3% of a mean formation energy) in 6 of them, by at most 0.8 eV. The larger ones among them had had about 50 to 65 starts on PET-MAD, where later ones have 112."], "first_starts_that_became_something_else_on_PET-MAD": {"CH2C* + CNH*": 8, "CH2CNC* + H*": 2, "CH2C(C)NH*": 1, "cyclo[CCH2CNH]*": 1}, "formation_energy_eV": {"reaction": "3 CH4(g) + NH3(g) → CH2CNHC* + 6 H2(g)", "rev-vdW-DF2": 3.72, "r²SCAN+rVV10": 4.01, "optB88-vdW": 3.85, "RPBE": 5.32, "range": "1.60 eV, 38% of their mean size (0.29 eV without RPBE)", "signs": "agree"}, "in_rev-vdW-DF2": {"bonded": "C to 3 Rh (×2); N to 1 Rh; C to 1 Rh", "bonds_to_the_slab_Å": {"C1–Rh(s)": [1.93, 1.98, 2.04], "N2–Rh(s)": [2.29], "C4–Rh(s)": [2.0, 2.33, 2.53], "C5–Rh(s)": [2.16]}, "own_bonds_Å": {"C1–N2": 1.42, "N2–H3": 1.03, "N2–C4": 1.42, "C4–C5": 1.44, "C5–H6": 1.09, "C5–H7": 1.1}, "bader_charge_e": -0.42, "bader_charges_e": {"C1": 0.04, "N2": -1.03, "H3": 0.41, "C4": 0.18, "C5": -0.1, "H6": 0.06, "H7": 0.02}, "work_function_eV": {"clean": 5.43, "with_it": 4.65}, "d_band_centre_of_the_bonded_atoms_when_clean_eV": -1.77, "largest_move_of_a_slab_atom_Å": 0.16, "wavenumbers_cm-1": "163 174 243 322 375 423 439 543 613 633 642 878 895 1007 1096 1177 1326 1397 2952 3052 3322", "poses_and_their_eV_above_it_on_the_structures_mesh": [["C to 3 Rh (×2); N to 1 Rh; C to 1 Rh", 0.0], ["C to 3 Rh (×2); N to 1 Rh; C to 1 Rh", 0.06], ["C to 3 Rh; C to 2 Rh; C to 1 Rh", 0.23], ["C to 3 Rh; C to 1 Rh", 0.37]], "structure_Å": "C1 0.00 0.00 1.20; N2 0.68 -0.83 2.12; H3 1.22 -0.42 2.90; C4 0.96 -2.15 1.68; C5 2.12 -2.83 2.19; H6 1.99 -3.86 2.51; H7 2.82 -2.25 2.83; Rh(s) -1.38 -0.69 0.04; Rh(s) 0.06 1.69 0.16; Rh(s) 1.52 -0.64 -0.01; Rh(s) 0.03 -2.99 0.12; Rh(s) 2.78 -3.01 0.14"}, "run_times": ["a search for a fragment's poses with the learned potential PET-MAD (71 atoms): 643 s on 16 vCPUs (Intel Xeon).", "relaxations with a learned potential, and not DFT (71 atoms): 18 s on one shared H100.", "rev-vdW-DF2 relaxation of a slab, 6 runs (64 to 71 atoms): 27 to 392 s each on 16 vCPUs (AMD EPYC, Intel Xeon).", "rev-vdW-DF2 single point on a slab, with a search for lower electronic states, 3 runs (64 to 71 atoms): 18 to 260 s each on 16 vCPUs (AMD EPYC).", "r²SCAN+rVV10 single point on a slab, with a search for lower electronic states, 2 runs (64 to 71 atoms): 101 to 749 s each on 16 vCPUs (AMD EPYC, Intel Xeon).", "optB88-vdW single point on a slab, with a search for lower electronic states, 2 runs (64 to 71 atoms): 40 to 57 s each on 16 vCPUs (AMD EPYC).", "RPBE single point on a slab, with a search for lower electronic states, 2 runs (64 to 71 atoms): 29 to 47 s each on 16 vCPUs (AMD EPYC).", "rev-vdW-DF2 force constants of an adsorbate by finite differences in the DFT code, 2 runs (71 atoms): 381 to 782 s each on 16 vCPUs (AMD EPYC, Intel Xeon)."]}